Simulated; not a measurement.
{"formula": "YNb2Co2", "space_group": "I4/mmm", "property": "Bader charges", "method": {"name": "r²SCAN, with Bader's analysis of the density", "program": "our DFT code", "known_error": "In our tests on over 100 crystals, our DFT code's and VASP's mean charges of an element differed by 0.01 e in the median, and by about 0.3 e at most, in perchlorates, where our DFT code's match a calculation with all the electrons."}, "notes": ["A Bader charge is not an oxidation state: in a salt it's usually smaller, and in an alloy it also counts how the atoms share the space.", "Our own script averages the atoms' charges, and gives any maximum of the density on a bond between two like atoms of a non-metal or metalloid to those atoms.", "Electrons between the atoms, as in an electride, count as an atom's unless the density has a maximum there.", "The remaining notes are on the crystal's structure and ground state.", "r²SCAN puts the magnetic metals Cr, Fe and Co too low in energy beside many of their compounds, so one that has been made can seem unstable, most of all where that element is among its competing phases."], "structure": {"cell": {"a": 4.264, "c": 9.778}, "sites": [["Y", "2a", 0, 0, 0], ["Nb", "4d", 0, 0.5, 0.25], ["Co", "4e", 0, 0, 0.3775]], "relaxed_in": "r²SCAN", "starting_structure": "a calculated one from the Alexandria database"}, "values": {"mean_charges_e": {"Y": 1.61, "Nb": 0.61, "Co": -1.42}, "mean_basin_volumes_Å3": {"Y": 15.8, "Nb": 17.1, "Co": 19.4}}, "ground_state": {"method": "r²SCAN", "program": "our DFT code", "energy_above_hull_meV_per_atom": 96, "magnetic_order": "none"}, "run_times": {"this_property": ["Our DFT code, r²SCAN single point with Bader charges (5 atoms, 972 k-points): 16 s on 4 vCPUs (AMD EPYC)."]}}